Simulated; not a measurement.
{"formula": "Mg4Rh3Zn", "space_group": "I4/mmm", "property": "orbital make-up of the electronic states", "method": {"name": "r²SCAN, with Löwdin's projections of the states", "program": "our DFT code", "known_error": "In our tests on 61 crystals, our DFT code and VASP agreed within 0.05 eV on a centre and 1 point on a share nine times in ten, but another choice of orbitals often changes a share by 10 to 60% of itself, and typically moves a centre by 0.1 eV, or by 0.3 for an early metal's d and 0.7 for a metal's p."}, "notes": ["Our DFT code projects the states on free atoms' orbitals, made orthogonal by Löwdin's method, and our own script averages over energy, so counts and shares are approximate.", "A shell's centre is the mean energy of the middle 80% of its filled states, over all its element's atoms, and its marks are the means around their 10% and 90% points. Its count includes its share of the bonds, so a formally empty shell has one too.", "In our tests against measurement (in arXiv:1505.05245 and arXiv:2007.11150), r²SCAN put the d states of Zn and Cd 1.6 to 3.2 eV too high.", "Energies are from the Fermi level, and states are counted down to −12 eV, or −17 for Zn 3d. A shell may have gaps between its marks, so its centre is a mean and needn't be a level. Weight in a distant band can pull a mark far out, and the centre too.", "Densities of states are of both spins, and are converged to about 5%, except beside narrow peaks and in dips. Those at the Fermi level are averaged over about 0.1 eV, so beside a steep edge they take in its tail."], "caution": "Some of these results are doubtful; see the notes after them.", "structure": {"cell": {"a": 4.441, "c": 12.255}, "sites": [["Mg", "8g", 0, 0.5, 0.1302], ["Rh", "2a", 0, 0, 0], ["Rh", "4e", 0, 0, 0.2523], ["Zn", "2b", 0, 0, 0.5]], "relaxed_in": "r²SCAN", "starting_structure": "a calculated one from the Alexandria database"}, "values": {"filled_shells": {"Rh 4d": {"electrons_per_atom": 8.9, "centre_eV": -2.0, "lower_mark_eV": -3.4, "upper_mark_eV": -0.9}, "Zn 3d": {"electrons_per_atom": 10.0, "centre_eV": -7.62, "lower_mark_eV": -7.7, "upper_mark_eV": -7.6}}, "states_at_the_fermi_level_per_eV_per_atom": 0.26, "mean_states_per_eV_per_atom_in_ranges_from_the_fermi_level": {"−1.5 to 0 eV": 0.98, "−0.3 to 0 eV": 0.29, "0 to 0.3 eV": 0.25, "0 to 1.5 eV": 0.32}, "shares_at_the_fermi_level_percent": {"Rh 4d": 39, "the rest": 60}, "states_at_the_fermi_level_per_eV_per_atom_of_its_element": {"Rh 4d": 0.27, "Zn 3d": 0.004}}, "ground_state": {"method": "r²SCAN", "program": "our DFT code", "energy_above_hull_meV_per_atom": 15, "magnetic_order": "none"}, "notes_on_the_results": {"notes": ["Within 1.5 eV of the Fermi level the density of states, per eV and atom and averaged over about 0.1 eV, is highest (2.43) at −1.20 eV. It stays above half of that from −1.88 to −0.98 eV, which reaches beyond those 1.5 eV. Within 1.5 eV of the Fermi level it is lowest (0.25) at +0.25 eV.", "The rest of the states lies in shells that aren't named, such as most elements' outer s, or in no orbital, as between the atoms. At the Fermi level it is so large that the named shells are a poor description. Most metals' empty p shells aren't projected on, so their neighbours' counts and shares take in part of that weight."]}, "run_times": {"this_property": ["Our DFT code, r²SCAN single point with density of states (8 atoms, 9×9×9 k-mesh, 16×16×16 k-mesh for the density of states): 16 s on 16 vCPUs (AMD EPYC)."]}}